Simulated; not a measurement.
{"material": "amorphous La₀.₆Lu₀.₄O₁.₅ on monolayer MoS₂", "family": "amorphous insulators on monolayer channels", "design": {"channel": "MoS2", "host": "La", "guest": "Lu", "share": 0.4, "nitrogen": 0}, "what": "one cell of amorphous La₀.₆Lu₀.₄O₁.₅", "formula": "La23Lu15O57", "method": "Quenched from the melt with the learned potential PET-MAD, which also gave the vibrations, and relaxed with its cell in r²SCAN (our DFT code). The gap with vibrations is from one snapshot, so its difference from the gap at rest is noisy. A gap is at Γ. It passes over one filled level for every 20 anions, and up to as many empty ones that are spread over fewer than ten atoms. The optical permittivity is from r²SCAN in VASP.", "check_against_measurements": {"summary": "This method failed its check, against 20 barriers for holes by photoemission on MoS₂ and WS₂ of one or more layers. A change of insulator was 1.31 eV off (root mean square), where 0.5 was allowed and predicting no change gives 1.28. The values were 1.0 eV off, and the worst, one each of TiO₂ and ZnO, 2.5 eV. Three changes of channel on silica were 0.95 eV off, against 0.57. Six conduction edges by internal photoemission were from 0.4 eV too low to 1.4 eV too high. These figures are from before hydrogen was tethered to the anions in the melt. The channel's gap, which the barrier for electrons subtracts, is unchecked, as are the density, the permittivity and the bonds.", "properties": {}}, "caveats": ["By our own rule, a cell is partly crystallised if its cations' strongest Bragg peak is over half a perfect crystal's. Glassy ones have 0.15 to 0.4 of it, and some lie between.", "The hybrid's gaps of these glasses can miss those of real films by about 2 eV either way. Silica's is 9.9 eV against a measured 8.9 (Afanas'ev and Stesmans, 2000)."], "quench_ps": 14.1, "partly_crystallised": false, "density_g_cm3": 7.439, "optical_permittivity_zz": 4.071, "gap_ev": {"r2scan": 3.891, "hse06": 4.958, "dielectric_dependent_pbe0": 5.653, "dielectric_dependent_pbe0_with_vibrations": 5.287}, "cations": {"La": {"anions_around": 6.609, "median_bond_angstrom": 2.482}, "Lu": {"anions_around": 5.867, "median_bond_angstrom": 2.22}}, "largest_force_left_ev_angstrom": 0.034, "structure_from_learned_potential": {"lattice_angstrom": [[11.423, 0.0, 0.0], [0.0, 11.423, 0.0], [0.0, 0.0, 11.423]], "sites_fractional": [["Lu", 0.2323, 0.4654, 0.5318], ["La", 0.5463, 0.7232, 0.6402], ["O", 0.9587, 0.8016, 0.8047], ["La", 0.5015, 0.3578, 0.1117], ["O", 0.6079, 0.1384, 0.6034], ["O", 0.1148, 0.0994, 0.2797], ["O", 0.4446, 0.0003, 0.9504], ["La", 0.0491, 0.727, 0.9704], ["O", 0.7984, 0.7095, 0.2461], ["Lu", 0.6336, 0.7444, 0.3265], ["O", 0.1382, 0.3296, 0.2114], ["O", 0.8216, 0.3078, 0.4648], ["La", 0.2328, 0.2157, 0.6583], ["O", 0.3622, 0.8799, 0.2626], ["O", 0.6835, 0.2549, 0.8119], ["O", 0.4716, 0.6525, 0.3088], ["O", 0.8885, 0.731, 0.527], ["O", 0.6844, 0.4495, 0.9958], ["O", 0.5032, 0.459, 0.8052], ["Lu", 0.3887, 0.7173, 0.1498], ["La", 0.011, 0.6813, 0.3347], ["O", 0.828, 0.0392, 0.7218], ["La", 0.8389, 0.5249, 0.1378], ["O", 0.3659, 0.6064, 0.5349], ["La", 0.1896, 0.491, 0.1171], ["O", 0.1973, 0.4287, 0.7069], ["Lu", 0.3438, 0.863, 0.8712], ["O", 0.6874, 0.6403, 0.7768], ["O", 0.0821, 0.5654, 0.4982], ["Lu", 0.7749, 0.839, 0.1023], ["La", 0.1763, 0.9314, 0.1665], ["Lu", 0.7807, 0.7946, 0.8288], ["Lu", 0.7041, 0.4542, 0.7945], ["La", 0.4837, 0.0231, 0.4979], ["O", 0.38, 0.1835, 0.1142], ["O", 0.8089, 0.69, 0.9895], ["O", 0.3962, 0.3391, 0.5456], ["La", 0.0142, 0.0255, 0.8211], ["O", 0.707, 0.9217, 0.943], ["O", 0.909, 0.0699, 0.4302], ["O", 0.1845, 0.8155, 0.4908], ["La", 0.6063, 0.0394, 0.7991], ["La", 0.3194, 0.5515, 0.8253], ["Lu", 0.0448, 0.3792, 0.8429], ["O", 0.673, 0.868, 0.6954], ["O", 0.1309, 0.5489, 0.9145], ["O", 0.0237, 0.6174, 0.1364], ["La", 0.785, 0.2537, 0.9993], ["O", 0.1683, 0.3002, 0.4681], ["O", 0.427, 0.9034, 0.6713], ["O", 0.0458, 0.942, 0.6226], ["O", 0.8842, 0.428, 0.7393], ["O", 0.4058, 0.199, 0.7842], ["Lu", 0.2429, 0.9147, 0.643], ["La", 0.5876, 0.6345, 0.9659], ["Lu", 0.0637, 0.2211, 0.0744], ["O", 0.2654, 0.0586, 0.5133], ["O", 0.2297, 0.0231, 0.7946], ["O", 0.2186, 0.7627, 0.7617], ["O", 0.5052, 0.1336, 0.3303], ["O", 0.66, 0.4171, 0.6131], ["La", 0.056, 0.7129, 0.6402], ["Lu", 0.3202, 0.7321, 0.398], ["La", 0.9968, 0.3003, 0.3606], ["La", 0.2975, 0.2218, 0.3154], ["Lu", 0.9138, 0.0196, 0.2431], ["O", 0.6061, 0.868, 0.4605], ["O", 0.9557, 0.9027, 0.0879], ["O", 0.8922, 0.2009, 0.1922], ["O", 0.1555, 0.064, 0.0216], ["O", 0.9107, 0.49, 0.3281], ["O", 0.9508, 0.1831, 0.9257], ["O", 0.1903, 0.3022, 0.9517], ["O", 0.6354, 0.3932, 0.2675], ["La", 0.5226, 0.0189, 0.1452], ["La", 0.8163, 0.5171, 0.5156], ["La", 0.8121, 0.921, 0.5512], ["Lu", 0.3091, 0.146, 0.9403], ["O", 0.9564, 0.3905, 0.0238], ["O", 0.3971, 0.5552, 0.0425], ["O", 0.5735, 0.7796, 0.1264], ["O", 0.2293, 0.6619, 0.2573], ["O", 0.2579, 0.7947, 0.025], ["O", 0.6488, 0.6203, 0.4681], ["La", 0.8318, 0.2299, 0.6541], ["La", 0.7001, 0.2096, 0.3202], ["O", 0.3764, 0.4002, 0.2681], ["La", 0.5095, 0.4722, 0.4172], ["O", 0.0394, 0.2168, 0.7122], ["Lu", 0.5206, 0.3052, 0.6842], ["Lu", 0.0902, 0.9963, 0.4479], ["O", 0.6312, 0.1916, 0.1157], ["O", 0.7318, 0.9785, 0.2309], ["O", 0.0284, 0.8833, 0.3156], ["O", 0.4555, 0.7183, 0.8411]]}, "structure_after_r2scan": {"lattice_angstrom": [[11.502, 0.173, -0.113], [0.173, 11.491, -0.091], [-0.113, -0.091, 11.373]], "sites_fractional": [["Lu", 0.2409, 0.4619, 0.5347], ["La", 0.5417, 0.7177, 0.6464], ["O", 0.9741, 0.7964, 0.8179], ["La", 0.5044, 0.3674, 0.108], ["O", 0.6043, 0.1336, 0.5993], ["O", 0.0967, 0.0931, 0.273], ["O", 0.4515, 0.0037, 0.9394], ["La", 0.0452, 0.7137, 0.995], ["O", 0.7875, 0.6945, 0.2449], ["Lu", 0.6253, 0.7411, 0.3266], ["O", 0.1329, 0.3259, 0.2113], ["O", 0.8076, 0.3211, 0.464], ["La", 0.2221, 0.2174, 0.6667], ["O", 0.3804, 0.9122, 0.2163], ["O", 0.685, 0.2516, 0.8058], ["O", 0.4539, 0.67, 0.317], ["O", 0.8972, 0.7196, 0.5351], ["O", 0.6858, 0.4462, 0.9986], ["O", 0.5012, 0.458, 0.812], ["Lu", 0.3901, 0.7286, 0.1473], ["La", 0.9885, 0.6968, 0.3267], ["O", 0.8341, 0.0327, 0.73], ["La", 0.8361, 0.5021, 0.1449], ["O", 0.3779, 0.5961, 0.5457], ["La", 0.2021, 0.4892, 0.1333], ["O", 0.1849, 0.4435, 0.7045], ["Lu", 0.3406, 0.8691, 0.8687], ["O", 0.6881, 0.6331, 0.7766], ["O", 0.1389, 0.6081, 0.4684], ["Lu", 0.7715, 0.8262, 0.1045], ["La", 0.1892, 0.9279, 0.172], ["Lu", 0.7917, 0.7806, 0.8224], ["Lu", 0.7039, 0.4452, 0.7971], ["La", 0.485, 0.0229, 0.4836], ["O", 0.3801, 0.2062, 0.1084], ["O", 0.8185, 0.6789, 0.9894], ["O", 0.3944, 0.3371, 0.5408], ["La", 0.019, 0.0155, 0.8247], ["O", 0.7067, 0.8996, 0.9361], ["O", 0.9197, 0.1089, 0.4791], ["O", 0.2187, 0.8596, 0.4451], ["La", 0.6104, 0.0202, 0.7852], ["La", 0.3235, 0.5573, 0.8308], ["Lu", 0.0435, 0.3909, 0.8399], ["O", 0.6863, 0.8551, 0.6829], ["O", 0.1384, 0.5432, 0.9255], ["O", 0.0161, 0.5826, 0.1453], ["La", 0.7851, 0.2218, 0.993], ["O", 0.1606, 0.3069, 0.474], ["O", 0.4419, 0.9112, 0.6651], ["O", 0.0592, 0.9225, 0.6195], ["O", 0.8805, 0.4326, 0.7262], ["O", 0.3926, 0.2111, 0.78], ["Lu", 0.2561, 0.9196, 0.6257], ["La", 0.593, 0.6346, 0.9658], ["Lu", 0.0711, 0.2149, 0.0715], ["O", 0.2643, 0.0788, 0.5175], ["O", 0.2304, 0.0223, 0.7859], ["O", 0.2423, 0.7625, 0.7327], ["O", 0.5006, 0.1452, 0.327], ["O", 0.6422, 0.4216, 0.6136], ["La", 0.0648, 0.7129, 0.6493], ["Lu", 0.2877, 0.6982, 0.4038], ["La", 0.9883, 0.3033, 0.3661], ["La", 0.299, 0.2324, 0.3196], ["Lu", 0.9161, 0.0275, 0.2095], ["O", 0.6303, 0.8907, 0.4325], ["O", 0.965, 0.8582, 0.1241], ["O", 0.8711, 0.2232, 0.2112], ["O", 0.1774, 0.0572, 0.0238], ["O", 0.914, 0.4996, 0.3497], ["O", 0.9375, 0.0884, 0.0185], ["O", 0.1787, 0.2896, 0.94], ["O", 0.6303, 0.4058, 0.2669], ["La", 0.5277, 0.0253, 0.1365], ["La", 0.8071, 0.5203, 0.5276], ["La", 0.8217, 0.9182, 0.5351], ["Lu", 0.3142, 0.1488, 0.9395], ["O", 0.9432, 0.3513, 0.9968], ["O", 0.4015, 0.5606, 0.0453], ["O", 0.5794, 0.7728, 0.1287], ["O", 0.2186, 0.6933, 0.2277], ["O", 0.2543, 0.7964, 0.0104], ["O", 0.6404, 0.6293, 0.4746], ["La", 0.8331, 0.2208, 0.6446], ["La", 0.6966, 0.2179, 0.3198], ["O", 0.3591, 0.4165, 0.2799], ["La", 0.5107, 0.4747, 0.4266], ["O", 0.0257, 0.2134, 0.7463], ["Lu", 0.5176, 0.3001, 0.6841], ["Lu", 0.0799, 0.0119, 0.4484], ["O", 0.6294, 0.2039, 0.1094], ["O", 0.7377, 0.9904, 0.203], ["O", 0.9598, 0.9021, 0.3611], ["O", 0.4578, 0.7223, 0.8448]]}, "run_times": ["r²SCAN and HSE06 on the channel in our DFT code, 2 runs (3 to 12 atoms): 8 to 30 s each on 16 vCPUs (AMD EPYC, Intel Xeon).", "melt, quench and vibrations of the glass with PET-MAD, 6 runs (95 atoms): 1,756 to 2,484 s each on 4 vCPUs (AMD EPYC).", "r²SCAN relaxation of the glass in our DFT code, 6 runs (95 atoms): 167 to 783 s each on 16 vCPUs (AMD EPYC).", "levels of the glass in our DFT code, once with HSE06 and twice with dielectric-dependent PBE0, 6 runs (95 atoms): 409 to 747 s each on 16 vCPUs (AMD EPYC, Intel Xeon).", "melt and quench of the film with PET-MAD, 16 runs (112 atoms): 1,248 to 2,432 s each on 4 vCPUs (AMD EPYC).", "relaxation of the sheet on the film with PET-MAD and D3, 16 runs (148 atoms): 366 to 640 s each on 4 vCPUs (AMD EPYC).", "r²SCAN+rVV10 relaxation of the stack in our DFT code, 16 runs (148 atoms): 103 to 236 s each on 16 vCPUs (AMD EPYC, Intel Xeon)."]}